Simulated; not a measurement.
{"what": "The passage of one W atom through monolayer 1H-WS₂ with two neighbouring S vacancies in the upper face.", "series": ["Metals through monolayer 1H-WS₂ with two neighbouring S vacancies in the upper face (the metal changes)", "W through openings in monolayer 1H-WS₂ (the opening changes)"], "method": "Plane-wave PAW DFT in our DFT code, with a smooth cutoff about 330 eV, Gaussian smearing of 0.01 eV, a dipole correction and a search for lower electronic states at each minimum and top. Structures, and every value that names no other method, are from r²SCAN+rVV10 on Γ alone, at its own lattice constant. The values of HSE06+rVV10, rev-vdW-DF2, RPBE are single points at those structures, and not their own minima or saddles. HSE06's rVV10 has our DFT code's own fitted damping. RPBE has no dispersion. Each value under energies includes the change that r²SCAN+rVV10 gave on a Γ-centred 3×3 k-mesh. The periodic cell is neutral, with one guest, and the sheet free-standing, with no substrate, metal film or field. Energies are static, with no zero-point or thermal terms, and with collinear spin and no spin–orbit coupling.", "search": "The learned potential PET-MAD-S 1.6 proposed the structures: it dropped the atom on up to ten spots of each face (or of one, where they're alike) and put it at 16 random places in the sheet, all within 2.3 Å of the defect's middle, and relaxed 14 ways through, of which 3 had their minima relaxed in DFT. The minima and tops given here were then relaxed in r²SCAN+rVV10, with every atom free and the cell fixed, the tops by a climbing elastic band. The atom was also dropped into the widest channel in r²SCAN+rVV10 itself. The path is the lowest over all those hops, which may be joined through copies by symmetry. Hops that looked far lower than the highest weren't climbed. No path was tried on which the atom stays behind in place of one of the sheet's, so a lower route may exist.", "lab_check": "The barriers are unchecked, as we found no measured one for a metal's passage through a known opening. Against related measurements, mostly on supported sheets or bulk crystals, r²SCAN+rVV10 missed two of our marks. Taking a top under the free atom's energy plus 0.3 eV as passable, it gave 4 of 5 reported outcomes (3 of them inferred with DFT's help), but not the only one that was blocked, Au at bilayer silica. For K on graphene it gave a binding 46% (0.46 eV) stronger, and a height just over 7% lower, than those on graphite, against marks of 25% and 7%. It met our marks on 6 bond lengths in graphene's holes (1.2% off on average; 4 are EXAFS fits of N-doped carbon powders) and on adatoms' sites and magnetism (5 of 6 right, but not Co's site).", "known_errors": "The search can miss a lower path or minimum. A second one, with other random starts and twice the effort, moved 5 of 58 random cases' barriers by over 0.1 eV: one down by 0.4 eV (53%), and four up by 8 to 14%. Another learned potential led DFT to a barrier over 0.1 eV lower in 2 of 27 (by 4 to 5%), and to such a deeper minimum in 1 of 28 (by 7% of its binding). Cells about twice as large moved 10 barriers by 0.05 eV on average (1.5% of their mean, but 45% of the smallest), and their binding energies by up to 7%, though the cases that depend most on the k-mesh weren't among them. In 4 cases VASP, on the same structures, differed by up to 0.02 eV in the barrier (at most 8%) and up to 0.13 eV in the binding energy (29% of that one).", "definitions": "A minimum counts if the guest has pulled none of the sheet's atoms from its place and lies within 3.1 Å of the defect's axis, or else only where no other was found. A landing is the lowest such one that an atom dropped from that side relaxed into, which can lie within the sheet, or at which the proposed paths stopped at over 2.1 Å from the middle on that side, if the way from there has the same top. A barrier is the path's top over that landing, so it leaves out the energy to get away again afterwards. The binding energy is the free atom's and the empty sheet's, less that of the deepest minimum that counts, which needn't lie on the path. A height is over the sheet's middle plane, as that lies about the atom. The solid metal is bcc W.", "empty_sheet": {"cell": "W27S52", "unstrained_lattice_constant_A": 3.17, "faces_are_alike": false, "widest_straight_channel_radius_to_the_nuclei_A": 1.66, "cell_moment_muB": {"r²SCAN+rVV10": 0.0, "HSE06+rVV10": 0.0, "rev-vdW-DF2": 0.0, "RPBE": 0.0}, "highest_filled_and_lowest_empty_level_from_the_upper_vacuum_eV": {"r²SCAN+rVV10": [-5.89, -4.6], "HSE06+rVV10": [-6.15, -4.44]}, "about": "This is the lowest form that was found from starts near the plain cut. One whose atoms have hopped to other sites could be lower.", "largest_move_as_the_opening_relaxed_A": 0.27}, "free_atom_moment_muB": {"r²SCAN+rVV10": 6.0, "HSE06+rVV10": 6.0, "rev-vdW-DF2": 6.0, "RPBE": 6.0}, "outcome": "On the way from below the atom meets a trap, out of which it has to climb about 3.2 eV in r²SCAN+rVV10, more than the barrier from that side. In r²SCAN+rVV10 the opening holds the atom 3.9 eV more tightly than the perfect sheet does, so getting away costs more than passing.", "energies": {"barrier_from_above_eV": {"r²SCAN+rVV10": 3.36, "HSE06+rVV10": 3.27, "rev-vdW-DF2": 3.36, "RPBE": 3.52}, "barrier_from_below_eV": {"r²SCAN+rVV10": 1.71, "HSE06+rVV10": 1.51, "rev-vdW-DF2": 1.81, "RPBE": 2.01}, "binding_energy_eV": {"r²SCAN+rVV10": 5.37, "HSE06+rVV10": 5.42, "rev-vdW-DF2": 5.9, "RPBE": 4.67}, "top_over_the_free_atom_eV": {"r²SCAN+rVV10": -2.0, "HSE06+rVV10": -2.15, "rev-vdW-DF2": -2.54, "RPBE": -1.15}, "deepest_minimum_over_the_solid_metal_eV": {"r²SCAN+rVV10": 2.99}, "top_over_the_solid_metal_eV": {"r²SCAN+rVV10": 6.36}, "deepest_minimum_over_an_adatom_on_the_perfect_sheet_eV": {"r²SCAN+rVV10": -3.94, "HSE06+rVV10": -4.07, "rev-vdW-DF2": -4.28, "RPBE": -3.86}, "top_over_an_adatom_on_the_perfect_sheet_eV": {"r²SCAN+rVV10": -0.58, "HSE06+rVV10": -0.8, "rev-vdW-DF2": -0.92, "RPBE": -0.34}}, "agreement": {"barrier_from_above": "The 4 functionals span 0.25 eV (7% of r²SCAN+rVV10's value), and agree on the sign.", "binding_energy": "The 4 functionals span 1.23 eV (23% of r²SCAN+rVV10's value), and agree on the sign.", "top_over_the_free_atom": "The 4 functionals span 1.39 eV (70% of r²SCAN+rVV10's value), and agree on the sign."}, "rates": {"about": "log₁₀ of the passages a second of an atom at the upper landing, by Arrhenius's law with an assumed, and not calculated, attempt frequency of 10¹³ per second. It leaves out getting away on the far side, and the atom's leaving by easier ways.", "at_100_C": {"r²SCAN+rVV10": -32.4, "HSE06+rVV10": -31.2, "rev-vdW-DF2": -32.4, "RPBE": -34.5, "spread_in_decades": 3.4}, "at_400_C": {"r²SCAN+rVV10": -12.2, "HSE06+rVV10": -11.5, "rev-vdW-DF2": -12.2, "RPBE": -13.4, "spread_in_decades": 1.9}}, "landing_from_above": {"height_A": 1.77, "nearest_neighbours_A": {"W": [2.38, 2.52, 2.88, 3.43], "S": [2.43, 2.68]}, "guest_hirshfeld_moment_muB": 0.0, "guest_bader_charge_e": 0.44, "largest_move_of_a_sheet_atom_A": 0.25, "cell_moment_muB": {"r²SCAN+rVV10": 0.0, "HSE06+rVV10": 0.0, "rev-vdW-DF2": 0.0, "RPBE": 0.0}, "highest_filled_and_lowest_empty_level_from_the_upper_vacuum_eV": {"r²SCAN+rVV10": [-5.11, -4.35], "HSE06+rVV10": [-5.33, -4.16]}}, "landing_from_below": {"height_A": -1.6, "nearest_neighbours_A": {"W": [2.24, 3.19, 3.34, 3.36], "S": [2.26, 2.28, 2.29]}, "guest_hirshfeld_moment_muB": 0.0, "guest_bader_charge_e": 1.14, "sheet_bonds_opened": ["S–W from 2.38 to 3.42 Å", "S–W from 2.40 to 3.59 Å", "S–W from 2.40 to 3.60 Å"], "largest_move_of_a_sheet_atom_A": 0.97, "cell_moment_muB": {"r²SCAN+rVV10": 0.0, "HSE06+rVV10": 0.0, "rev-vdW-DF2": 0.0, "RPBE": 0.0}, "highest_filled_and_lowest_empty_level_from_the_upper_vacuum_eV": {"r²SCAN+rVV10": [-5.56, -4.71], "HSE06+rVV10": [-5.81, -4.57]}}, "top_of_the_path": {"height_A": 0.39, "nearest_neighbours_A": {"S": [2.38, 2.49, 2.51, 2.57, 2.75], "W": [2.43, 2.46, 2.71, 2.84]}, "guest_hirshfeld_moment_muB": 0.06, "guest_bader_charge_e": 0.87, "sheet_bonds_opened": ["S–W from 2.40 to 3.85 Å", "S–W from 2.50 to 4.46 Å"], "sheet_bonds_made": ["S–W from 3.72 to 2.61 Å", "S–W from 3.90 to 2.65 Å"], "largest_move_of_a_sheet_atom_A": 1.52, "cell_moment_muB": {"r²SCAN+rVV10": 0.0, "HSE06+rVV10": 0.0, "rev-vdW-DF2": 0.0, "RPBE": 0.0}, "highest_filled_and_lowest_empty_level_from_the_upper_vacuum_eV": {"r²SCAN+rVV10": [-5.12, -4.82], "HSE06+rVV10": [-5.38, -4.7]}, "energy_of_bending_the_sheet_alone_eV": 5.68}, "path": {"about": "From above to below, in r²SCAN+rVV10, without the finer mesh. Energies count from the landing from above, and the images' include the smearing's entropy.", "steps": [{"minimum_eV": 0.0, "height_A": 1.77, "nearest_neighbours_A": {"W": [2.38, 2.52, 2.88, 3.43], "S": [2.43, 2.68]}}, {"hop": "not climbed, as it looked far lower than the highest"}, {"minimum_eV": 0.0, "height_A": 1.77, "nearest_neighbours_A": {"W": [2.38, 2.52, 2.88, 3.43], "S": [2.43, 2.68]}}, {"hop": "not climbed, as it looked far lower than the highest"}, {"minimum_eV": 0.0, "height_A": 1.77, "nearest_neighbours_A": {"W": [2.38, 2.52, 2.88, 3.43], "S": [2.43, 2.68]}}, {"hop": "climbed", "top_eV": 3.24, "images_height_A": [1.77, 1.75, 1.19, 0.66, 0.39, 0.06, -0.08, -0.28, -0.29], "images_eV": [0.0, 0.74, 1.61, 3.16, 3.27, 2.65, 1.65, 0.68, 0.0], "images_cell_moment_muB": [0, 0, 0, 0, 0, 0, 0, 0, 0]}, {"minimum_eV": 0.0, "height_A": -0.29, "nearest_neighbours_A": {"S": [2.37, 2.37, 2.41, 2.44], "W": [2.38, 3.07, 3.08, 3.12, 3.15, 3.18, 3.2]}}, {"hop": "climbed", "top_eV": 2.94, "images_height_A": [-0.29, -0.33, -0.66, -1.27, -1.38, -1.42], "images_eV": [0.0, 1.33, 1.5, 1.85, 2.94, 2.17], "images_cell_moment_muB": [0, 0, 0, 0, 0, 0]}, {"minimum_eV": 2.17, "height_A": -1.42, "nearest_neighbours_A": {"S": [2.28, 2.29, 2.51, 2.61], "W": [2.35, 2.85, 2.86]}}, {"hop": "climbed", "top_eV": 2.46, "images_height_A": [-1.42, -1.45, -1.56, -1.69, -1.67, -1.65, -1.6], "images_eV": [2.17, 2.27, 2.46, 2.43, 2.15, 1.64, 1.55], "images_cell_moment_muB": [0.0, 0.0, 2.0, 2.0, 0.0, 0.0, 0.0]}, {"minimum_eV": 1.55, "height_A": -1.6, "nearest_neighbours_A": {"W": [2.24, 3.19, 3.34, 3.36], "S": [2.26, 2.28, 2.29]}}], "crosses_this_far_from_the_axis_A": 3.0, "higher_paths_tops_eV": [4.84, 4.88]}, "structures": {"about": "Cartesian positions in Å, from r²SCAN+rVV10, of the guest and of 24 of the sheet's atoms about its way.", "cell": [[14.265, 8.236, 0.0], [-14.265, 8.236, 0.0], [0.0, 0.0, 17.0]], "empty": ["W 2.26 -0.50 -0.12", "S 3.82 -1.36 1.51", "S 3.96 -1.36 -1.60", "W -0.72 -0.42 -0.20", "S 0.77 -1.39 -1.75", "W -2.30 2.25 -0.09", "S -0.82 1.36 -1.75", "S -2.33 4.03 1.52", "S -2.40 4.11 -1.60", "W 0.70 2.21 -0.12", "S 2.15 1.24 1.50", "S 2.37 1.37 -1.62", "W -0.79 5.00 -0.03", "S 0.73 3.99 1.51", "S 0.80 4.10 -1.60", "W 3.91 2.26 0.03", "S 5.49 1.36 1.60", "S 5.53 1.39 -1.51", "W 2.36 5.00 0.02", "S 3.92 4.08 1.60", "S 3.97 4.10 -1.51", "W 0.80 -3.12 -0.10", "S -2.17 -1.25 1.49", "S -2.35 -1.36 -1.65"], "landing_from_above": ["W -0.35 0.82 1.55", "W 2.29 -0.63 -0.09", "S 3.84 -1.43 1.56", "S 3.99 -1.37 -1.58", "W -0.76 -0.43 -0.44", "S 0.87 -1.44 -1.83", "W -2.28 2.22 -0.07", "S -0.81 1.46 -1.86", "S -2.31 4.04 1.54", "S -2.39 4.14 -1.56", "W 0.73 2.30 -0.19", "S 2.06 1.14 1.58", "S 2.39 1.30 -1.59", "W -0.79 5.06 -0.02", "S 0.75 4.06 1.49", "S 0.78 4.23 -1.65", "W 3.88 2.26 0.05", "S 5.46 1.36 1.64", "S 5.52 1.38 -1.47", "W 2.37 5.03 0.00", "S 3.90 4.09 1.61", "S 3.97 4.08 -1.51", "W 0.86 -3.16 -0.16", "S -2.15 -1.16 1.42", "S -2.50 -1.45 -1.75"], "landing_from_below": ["W 0.73 2.15 -1.45", "W 2.29 -0.48 -0.12", "S 3.83 -1.37 1.51", "S 3.98 -1.40 -1.58", "W -0.83 -0.39 -0.31", "S 0.78 -1.39 -1.74", "W -2.38 2.21 -0.19", "S -1.20 1.19 -2.19", "S -2.33 3.99 1.47", "S -2.42 4.14 -1.61", "W 0.38 1.94 0.75", "S 2.41 1.22 1.65", "S 2.74 1.19 -1.85", "W -0.78 5.00 -0.04", "S 0.77 4.14 1.63", "S 0.80 4.42 -1.83", "W 3.99 2.28 -0.01", "S 5.53 1.37 1.59", "S 5.63 1.37 -1.51", "W 2.39 5.02 -0.02", "S 3.94 4.09 1.56", "S 4.01 4.13 -1.54", "W 0.80 -3.11 -0.09", "S -2.18 -1.23 1.43", "S -2.44 -1.44 -1.72"], "top_of_the_path": ["W 2.05 2.32 0.46", "W 2.47 -0.29 -0.15", "S 3.94 -1.20 1.46", "S 4.01 -1.36 -1.66", "W -0.86 -0.42 -0.06", "S 0.81 -1.25 -1.57", "W -2.73 2.18 -0.22", "S -0.93 1.39 -1.55", "S -2.31 3.86 1.54", "S -2.35 4.17 -1.57", "W -0.38 2.37 0.52", "S 0.83 0.51 1.69", "S 2.66 1.46 -1.67", "W -0.74 5.08 0.13", "S 0.89 4.15 1.84", "S 0.88 3.80 -1.17", "W 4.40 2.30 -0.31", "S 5.70 1.37 1.43", "S 5.88 1.29 -1.80", "W 2.46 5.11 0.09", "S 4.01 3.95 1.52", "S 4.05 4.26 -1.66", "W 0.78 -3.11 -0.05", "S -2.35 -1.28 1.53", "S -2.38 -1.38 -1.64"]}, "run_times": ["relaxation with r²SCAN+rVV10 in our DFT code (3 atoms): 5 s on 8 vCPUs (AMD EPYC).", "starting structures, relaxed by the learned potential PET-MAD-S 1.6 (79 atoms): 59 s on 4 vCPUs (AMD EPYC).", "r²SCAN+rVV10 relaxations in our DFT code, with searches for lower electronic states, 39 runs (79 to 80 atoms): 67 to 1,040 s each on 16 vCPUs (AMD EPYC, Intel Xeon).", "a search for resting places and paths, by the learned potential PET-MAD-S 1.6 (80 atoms): 2,585 s on 8 vCPUs (AMD EPYC).", "r²SCAN+rVV10 climbing elastic band in our DFT code, with a search for lower electronic states at its top, 8 runs (80 atoms): 403 to 1,150 s each on 16 vCPUs (AMD EPYC).", "single points in our DFT code, with searches for lower electronic states, by r²SCAN+rVV10, rev-vdW-DF2, RPBE, 5 runs (1 to 80 atoms): 25 to 994 s each on 16 vCPUs (AMD EPYC).", "HSE06+rVV10 single point in our DFT code, started from r²SCAN+rVV10's, with searches for lower electronic states, 5 runs (1 to 80 atoms): 11 to 50 s each on one H200.", "single points in our DFT code, with searches for lower electronic states, by r²SCAN+rVV10 (79 atoms): 212 s on 16 vCPUs (AMD EPYC).", "r²SCAN+rVV10 relaxation of the solid metal in our DFT code (1 atoms): 11 s on 8 vCPUs (AMD EPYC)."]}